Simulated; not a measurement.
{"material": "amorphous SiO₂/largely crystalline HfO₂ with an oxide layer of 75% Nd and 25% Sm", "family": "dipole layers between amorphous silica and largely crystalline hafnia", "design": {"dopant": "Sm", "codopant": "Nd", "share": 75}, "added_cations_1e14_per_cm2": {"Nd": 5.44, "Sm": 1.81}, "method": "Learned potentials made this structure. NEP89 quenched the two films, and PET-MAD relaxed them, and then, with every mass set to 25 u, melted the middle of the stack at 5000 K, held it at 3200 K for 4.5 ps, cooled it to 1400 K in 9 ps and then to 100 K, and relaxed it. r²SCAN in our DFT code at 500 eV (PAW, Γ point, dipole correction) then relaxed it for up to 12 steps, towards 0.12 eV/Å. Atoms tagged 0 stayed where the potentials put them, and those tagged 2 moved as one body. The undoped stacks' and crystalline oxides' values were calculated beforehand in our DFT code, with the same PAW files. A threshold shift is the vacuum step of a blank, which is the same stack with a layer of HfO₂, less this stack's. The learned potential is poor for open 4f shells, so it melted La in place of Nd, and only the DFT relaxation tells the two apart. There Nd is trivalent, with its 4f electrons held in the core, so their levels are left out of the gap. The learned potential is poor for open 4f shells, so it melted Y in place of Sm, and only the DFT relaxation tells the two apart. There Sm is trivalent, with its 4f electrons held in the core, so their levels are left out of the gap.", "check_against_measurements": "This method missed its check: for six elements, differences between mean shifts were 0.32 V off, where 0.25 was allowed and predicting no change gives 0.44. That supports a large change's direction, and not its size. The other quantities are unchecked. No measured shift was compared for Nd. No measured shift was compared for Sm.", "limits": "There is no silicon channel, gate metal or fixed charge, and the layer was put at the interface by hand. The potentials have no explicit long-range electrostatics. PET-MAD's energies favour large dipoles more than r²SCAN's do, so it probably exaggerates differences between layers. The slab's free faces can set its gap. The melt's height is fixed by an assumed volume for each oxide, which the added thickness mostly repeats.", "note": "This is one small glass. Its step scatters from glass to glass by 0.6 to 1.2 V, depending on the layer, so only the mean of many is a prediction. A state's shares are as our DFT code divides it among the atoms, and another division would give other shares.", "caution": "Some of these results are doubtful; see the notes after them.", "zero_of_the_shifts": "The blank only adds HfO₂ to HfO₂, which should shift nothing, yet its vacuum step lies 0.26 ± 0.05 V from that of the stack with no layer, for an unknown cause. So the zero of these shifts is unsure by about that much, and those from the blank were mostly more negative than the measured ones.", "threshold_shift_of_all_cells_V": {"mean": -0.48, "standard_error": 0.07, "cells": 128, "mean_from_the_stack_with_no_layer": -0.215}, "r2SCAN": {"vacuum_step_hafnia_less_silica_eV": -0.465, "slab_gap_eV": 4.312, "highest_filled_state_shares": {"O": 0.95, "Si": 0.0, "Hf": 0.04, "Nd": 0.0, "Sm": 0.0}, "lowest_empty_state_shares": {"O": 0.56, "Si": 0.08, "Hf": 0.15, "Nd": 0.18, "Sm": 0.03}, "threshold_shift_V": -0.802, "largest_force_left_eV_per_angstrom": 0.074, "dopants": {"Nd": {"effective_coordination_number": 5.51, "oxygen_bond_angstrom": 2.389, "share_of_its_oxygens_on_Si": 0.33, "share_of_its_oxygens_on_Hf": 0.67}, "Sm": {"effective_coordination_number": 5.79, "oxygen_bond_angstrom": 2.322, "share_of_its_oxygens_on_Si": 0.17, "share_of_its_oxygens_on_Hf": 0.75}}, "Si_O_Si_bridges": 44, "oxygens_on_one_Si": 8, "O_O_bonds": 0}, "structure_from_the_learned_potentials": {"cell_angstrom": [10.5, 10.5, 29.0], "elements": "O O Si O O O O O O Si Si O Si Si Si O O O Si O O O Si O O O Si Si O O Si O O O Si O Si O O Si O O O O O Si O Si O Si Si O O Si Si Si O O O O O Si O O O O Si Si O O O O Hf O O Hf Hf O O Hf O O O Hf O O O O O O O O O Hf O O O Hf Hf O O Hf O Hf O O Hf O Hf O Hf O O O Hf O Hf Hf O O O O O Hf Hf O Hf Hf Hf Hf O O O O O O Hf O O O O Hf O O Nd Sm Nd Nd O Nd O O O O O O O O O Sm Nd Nd O O", "tags": "01111011100000101111101111100001011011100010001001100011011011101101010121122121111122211211222211222111122221212111122222112112111111221122222211111111111111111111", "positions_angstrom": [[4.499, 5.243, 7.835], [1.853, 2.802, 9.683], [4.718, 3.757, 11.708], [5.495, 8.788, 11.245], [3.001, 8.244, 11.723], [5.368, 9.921, 7.665], [5.374, 3.938, 13.168], [9.025, 0.543, 9.631], [9.976, 6.429, 10.387], [0.792, 3.009, 8.486], [7.914, 2.068, 6.211], [8.447, 5.785, 8.345], [2.76, 0.124, 5.471], [0.438, 2.083, 5.701], [8.741, 6.881, 9.466], [2.792, 8.955, 5.058], [3.367, 5.944, 13.076], [9.176, 8.431, 9.111], [0.015, 5.9, 11.804], [7.312, 6.961, 10.243], [0.038, 9.725, 11.226], [0.823, 3.657, 5.316], [4.064, 8.431, 10.543], [6.233, 0.746, 9.671], [8.035, 9.211, 11.331], [7.585, 5.55, 14.641], [2.077, 4.016, 10.752], [3.788, 9.513, 7.859], [1.086, 4.467, 7.767], [6.609, 2.054, 5.206], [2.963, 7.455, 5.888], [4.433, 7.127, 9.676], [4.731, 3.863, 5.581], [3.102, 3.527, 11.896], [4.207, 5.572, 9.402], [4.02, 1.155, 5.052], [2.53, 7.278, 12.958], [0.898, 8.957, 17.297], [6.753, 0.953, 12.54], [8.201, 5.135, 6.888], [9.337, 1.757, 5.458], [6.716, 5.608, 6.319], [9.021, 7.793, 14.392], [8.079, 3.522, 6.915], [2.84, 0.066, 7.09], [6.01, 0.874, 8.081], [5.115, 4.76, 10.496], [5.057, 2.26, 5.739], [9.622, 5.495, 6.117], [9.206, 2.019, 10.302], [6.49, 1.534, 11.074], [3.342, 8.028, 7.365], [1.396, 0.926, 5.011], [5.08, 5.308, 6.306], [0.095, 0.44, 12.365], [8.293, 6.597, 13.651], [7.493, 1.018, 7.402], [1.543, 0.447, 13.032], [2.506, 8.107, 14.36], [1.676, 6.366, 5.905], [2.689, 5.236, 9.876], [6.907, 8.04, 11.36], [9.844, 3.031, 9.231], [4.261, 6.503, 5.508], [3.546, 9.539, 9.48], [9.189, 5.616, 12.701], [0.707, 5.04, 6.255], [9.238, 9.58, 10.27], [0.707, 1.94, 7.283], [0.746, 4.498, 11.51], [5.08, 1.998, 7.352], [5.069, 2.281, 11.181], [9.105, 4.675, 22.45], [7.638, 7.703, 18.703], [7.41, 10.398, 18.327], [3.854, 2.088, 23.556], [7.354, 2.089, 23.558], [8.849, 2.549, 20.067], [5.603, 6.038, 23.931], [2.064, 8.581, 18.794], [2.347, 9.887, 20.294], [5.647, 4.846, 20.404], [0.274, 7.828, 19.63], [4.011, 8.837, 15.762], [0.35, 8.812, 22.174], [9.106, 3.233, 23.98], [3.853, 8.811, 22.171], [7.124, 4.9, 18.252], [5.588, 10.078, 20.248], [3.858, 6.089, 21.972], [2.643, 0.014, 15.675], [5.81, 3.906, 15.97], [7.348, 8.81, 22.173], [9.098, 9.924, 22.457], [7.352, 6.091, 21.972], [9.099, 0.789, 23.93], [2.096, 4.832, 20.404], [8.454, 1.12, 16.833], [5.601, 9.928, 22.46], [7.358, 3.561, 22.164], [2.103, 3.231, 23.974], [0.122, 1.611, 19.956], [4.004, 4.408, 18.151], [5.473, 3.127, 17.862], [9.037, 5.188, 20.264], [0.354, 6.092, 21.971], [5.606, 4.677, 22.449], [5.602, 0.792, 23.937], [0.35, 7.334, 23.56], [9.138, 10.384, 20.333], [3.852, 7.335, 23.56], [4.91, 9.782, 14.316], [9.098, 8.479, 23.985], [9.259, 2.948, 16.374], [9.047, 3.888, 18.221], [5.282, 7.11, 19.277], [7.176, 6.081, 19.882], [0.352, 2.088, 23.554], [2.101, 6.036, 23.927], [3.856, 3.56, 22.162], [2.102, 0.789, 23.927], [0.35, 0.84, 21.971], [7.389, 2.365, 18.089], [7.333, 1.204, 19.916], [7.348, 7.335, 23.561], [4.18, 1.594, 17.77], [0.458, 5.844, 19.603], [2.101, 9.923, 22.455], [5.891, 8.928, 18.555], [3.842, 5.598, 19.718], [7.133, 1.288, 15.362], [2.42, 6.664, 18.725], [2.159, 1.83, 19.562], [0.941, 6.946, 12.604], [3.86, 0.84, 21.973], [2.102, 8.478, 23.983], [3.876, 0.891, 19.76], [6.012, 8.741, 16.535], [7.349, 0.841, 21.974], [0.354, 3.561, 22.16], [5.599, 8.482, 23.989], [2.106, 4.675, 22.449], [9.102, 6.038, 23.929], [5.604, 3.235, 23.975], [3.531, 1.144, 13.864], [4.011, 4.823, 14.815], [7.328, 9.779, 14.186], [7.421, 3.205, 14.25], [2.877, 3.008, 15.219], [0.501, 9.286, 15.012], [5.511, 2.161, 19.871], [3.884, 9.265, 17.995], [10.244, 0.872, 18.111], [10.17, 1.827, 11.597], [7.038, 7.339, 12.825], [9.922, 5.654, 17.879], [9.551, 0.16, 13.568], [8.971, 9.8, 16.211], [0.39, 3.428, 18.837], [9.401, 9.092, 18.441], [1.94, 2.22, 17.155], [6.597, 6.4, 16.526], [7.752, 2.568, 10.775], [4.443, 6.764, 15.807]]}, "structure_after_r2SCAN": {"cell_angstrom": [10.5, 10.5, 29.0], "elements": "O O Si O O O O O O Si Si O Si Si Si O O O Si O O O Si O O O Si Si O O Si O O O Si O Si O O Si O O O O O Si O Si O Si Si O O Si Si Si O O O O O Si O O O O Si Si O O O O Hf O O Hf Hf O O Hf O O O Hf O O O O O O O O O Hf O O O Hf Hf O O Hf O Hf O O Hf O Hf O Hf O O O Hf O Hf Hf O O O O O Hf Hf O Hf Hf Hf Hf O O O O O O Hf O O O O Hf O O Nd Sm Nd Nd O Nd O O O O O O O O O Sm Nd Nd O O", "tags": "01111011100000101111101111100001011011100010001001100011011011101101010121122121111122211211222211222111122221212111122222112112111111221122222211111111111111111111", "positions_angstrom": [[4.499, 5.243, 7.835], [1.846, 2.811, 9.692], [4.735, 3.76, 11.707], [5.51, 8.793, 11.213], [2.991, 8.303, 11.671], [5.368, 9.921, 7.665], [5.42, 3.994, 13.141], [8.996, 0.569, 9.572], [9.999, 6.451, 10.357], [0.792, 3.009, 8.486], [7.914, 2.068, 6.211], [8.447, 5.785, 8.345], [2.76, 0.124, 5.471], [0.438, 2.083, 5.701], [8.738, 6.888, 9.462], [2.792, 8.955, 5.058], [3.393, 6.002, 12.969], [9.139, 8.433, 9.056], [0.015, 5.936, 11.79], [7.334, 6.943, 10.288], [0.055, 9.749, 11.107], [0.823, 3.657, 5.316], [4.08, 8.44, 10.519], [6.199, 0.774, 9.67], [8.047, 9.234, 11.274], [7.645, 5.67, 14.695], [2.074, 4.03, 10.763], [3.788, 9.513, 7.859], [1.086, 4.467, 7.767], [6.609, 2.054, 5.206], [2.963, 7.455, 5.888], [4.437, 7.124, 9.664], [4.731, 3.863, 5.581], [3.114, 3.535, 11.9], [4.207, 5.569, 9.402], [4.02, 1.155, 5.052], [2.54, 7.327, 12.895], [1.026, 8.98, 17.146], [6.884, 0.962, 12.502], [8.201, 5.135, 6.888], [9.337, 1.757, 5.458], [6.716, 5.608, 6.319], [9.115, 7.891, 14.343], [8.079, 3.522, 6.915], [2.84, 0.066, 7.09], [6.01, 0.874, 8.081], [5.122, 4.72, 10.458], [5.057, 2.26, 5.739], [9.622, 5.495, 6.117], [9.181, 2.038, 10.257], [6.516, 1.548, 11.075], [3.342, 8.028, 7.365], [1.396, 0.926, 5.011], [5.08, 5.308, 6.306], [0.103, 0.437, 12.27], [8.338, 6.692, 13.669], [7.493, 1.018, 7.402], [1.559, 0.428, 12.93], [2.531, 8.165, 14.29], [1.676, 6.366, 5.905], [2.689, 5.239, 9.876], [6.928, 8.067, 11.365], [9.837, 3.055, 9.2], [4.261, 6.503, 5.508], [3.553, 9.555, 9.468], [9.183, 5.688, 12.689], [0.707, 5.04, 6.255], [9.228, 9.601, 10.196], [0.707, 1.94, 7.283], [0.748, 4.522, 11.526], [5.08, 1.998, 7.352], [5.071, 2.249, 11.268], [9.2, 4.75, 22.343], [7.664, 7.738, 18.535], [7.475, 10.477, 18.197], [3.949, 2.163, 23.448], [7.449, 2.164, 23.45], [8.954, 2.638, 19.969], [5.698, 6.112, 23.823], [2.161, 8.635, 18.67], [2.474, 9.94, 20.174], [5.734, 4.919, 20.29], [0.42, 7.904, 19.561], [4.054, 8.918, 15.661], [0.445, 8.887, 22.067], [9.202, 3.308, 23.872], [3.948, 8.886, 22.064], [7.2, 4.958, 18.16], [5.681, 10.138, 20.13], [3.953, 6.164, 21.865], [2.623, 0.102, 15.613], [5.864, 3.971, 15.924], [7.443, 8.885, 22.065], [9.193, 9.999, 22.35], [7.447, 6.166, 21.865], [9.194, 0.864, 23.823], [2.191, 4.898, 20.298], [8.529, 1.222, 16.721], [5.696, 10.002, 22.353], [7.453, 3.636, 22.057], [2.198, 3.305, 23.866], [0.21, 1.694, 19.835], [4.132, 4.531, 18.029], [5.573, 3.206, 17.852], [9.128, 5.272, 20.15], [0.449, 6.166, 21.863], [5.701, 4.752, 22.342], [5.698, 0.867, 23.829], [0.446, 7.409, 23.453], [9.231, 10.475, 20.212], [3.947, 7.41, 23.453], [4.932, 9.918, 14.241], [9.193, 8.554, 23.877], [9.212, 3.092, 16.196], [9.157, 3.997, 18.087], [5.354, 7.188, 19.151], [7.257, 6.151, 19.773], [0.447, 2.163, 23.447], [2.197, 6.11, 23.819], [3.951, 3.634, 22.055], [2.197, 0.864, 23.82], [0.445, 0.915, 21.864], [7.495, 2.442, 18.015], [7.447, 1.268, 19.817], [7.444, 7.41, 23.454], [4.277, 1.664, 17.715], [0.563, 5.924, 19.51], [2.197, 9.997, 22.348], [5.963, 9.015, 18.413], [3.926, 5.684, 19.617], [7.172, 1.351, 15.305], [2.507, 6.724, 18.613], [2.25, 1.897, 19.488], [0.95, 6.99, 12.569], [3.955, 0.915, 21.866], [2.197, 8.553, 23.876], [3.969, 0.975, 19.704], [6.112, 8.779, 16.375], [7.444, 0.916, 21.866], [0.449, 3.635, 22.053], [5.694, 8.557, 23.882], [2.201, 4.749, 22.342], [9.197, 6.112, 23.821], [5.7, 3.31, 23.868], [3.483, 1.182, 13.773], [3.959, 4.869, 14.806], [7.396, 9.851, 14.18], [7.418, 3.336, 14.308], [2.868, 2.961, 15.142], [0.535, 9.336, 14.889], [5.617, 2.24, 19.809], [3.973, 9.32, 17.835], [10.356, 0.968, 17.966], [10.151, 1.839, 11.544], [7.067, 7.446, 12.866], [10.005, 5.78, 17.786], [9.588, 0.126, 13.48], [9.061, 9.921, 16.071], [0.49, 3.491, 18.663], [9.485, 9.112, 18.286], [2.052, 2.069, 17.056], [6.53, 6.442, 16.513], [7.726, 2.616, 10.69], [4.417, 6.861, 15.781]]}, "notes_on_the_results": {"known_limit": "Where our DFT code holds a lanthanide's 4f shell in the core, it uses pslibrary's PAW files with an added f projector. That projector was set by agreement with VASP, so a repeat in VASP isn't wholly independent. "}, "run_times": ["melt and quench of 2 cells with the learned potential PET-MAD, 64 runs (164 atoms): 2,916 to 4,838 s each on 4 vCPUs (AMD EPYC, Intel Xeon).", "r²SCAN relaxation in our DFT code, 128 runs (164 atoms): 154 to 1,115 s each on 16 vCPUs (AMD EPYC, Intel Xeon).", "HSE06 single point in our DFT code, 4 runs (164 atoms): 474 to 1,267 s each on 16 vCPUs (AMD EPYC, Intel Xeon)."]}